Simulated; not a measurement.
{"formula": "K3ScPu2S6", "space_group": "C2/m", "property": "altermagnetism and spin splitting", "method": {"name": "r²SCAN+rVV10", "program": "dft", "known_error": "Its classing of a given order agreed with a second analysis for all 137 antiferromagnets in our tests, so it is as sure as the calculated order and structure."}, "notes": ["These values belong to the calculated collinear order, which may well not be the real one, and another order would have others.", "The values leave out spin–orbit coupling.", "The remaining notes are on the crystal's structure and ground state.", "A partly filled 5f shell has several states in r²SCAN, and a calculation can end in one that is up to 0.1 eV per atom above the lowest, with another gap and another ranking of the magnetic orders.", "The moments on plutonium are the spins alone, without the orbital moment, which opposes the spin and is usually as large or larger. The real moments on plutonium, and their order, may be quite different, or they may vanish. With five 5f electrons plutonium's real moment is about 1 μB at most, and with six it is zero, so a larger spin here doesn't mean a larger real moment.", "r²SCAN puts the filled 5f levels of plutonium too high and the empty ones too low, so the real gap may be much wider than r²SCAN's.", "With spin–orbit coupling a gap in r²SCAN+rVV10 is usually too narrow, so it needn't be nearer the real one than the gap without.", "r²SCAN+rVV10 can choose the wrong magnetic order, or give one to a crystal that really has none."], "caution": "The crystal's structure or ground state is in some doubt; see the notes after the results.", "values": {"is_altermagnet": false, "largest_spin_moment_within_a_sphere_μB": 4.71}, "structure": {"cell": {"a": 6.986, "b": 12.099, "c": 7.591, "beta": 107.86}, "sites": [["K", "2a", 0, 0, 0], ["K", "4g", 0, 0.3311, 0], ["Sc", "2d", 0, 0.5, 0.5], ["Pu", "4h", 0, 0.1664, 0.5], ["S", "4i", 0.2514, 0, 0.7018], ["S", "8j", 0.2255, 0.3418, 0.7015]], "relaxed_in": "r²SCAN+rVV10", "starting_structure": "a calculated one from the Alexandria database"}, "ground_state": {"method": "r²SCAN+rVV10", "program": "dft", "energy_above_hull_meV_per_atom": 11, "magnetic_order": "antiferromagnetic"}, "notes_on_the_results": {"notes": ["In the calculated order, spins are opposed in 1/3 of the Pu–Pu pairs at 4.03 Å. The real crystal's pattern can be another.", "It isn't an altermagnet, since a translation takes one spin's atoms to the other's, which makes the two spins' bands the same at every k-point. None of the orders that were searched is one.", "The remaining notes are on the crystal's structure and ground state.", "In its magnetic order, a distortion shifts atoms by up to 0.02 Å, which is averaged out in the structure that is given.", "The ground state's band edges weren't searched for again with spin–orbit coupling, so its gap with that may be too wide."]}}